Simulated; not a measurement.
{"formula": "Cs2S2", "space_group": "Immm", "property": "Seebeck coefficient against doping and temperature", "of": {"carriers": "electrons"}, "method": {"name": "Boltzmann equation at a constant relaxation time, on HSE06's bands with spin–orbit coupling, as our own script fitted them to its levels and r²SCAN's", "program": "The DFT code and BoltzTraP2 26.3.1", "known_error": "In our only tests with gaps over 1 eV in r²SCAN, on three oxides and TiCoSb, whose gaps reach 2.2 eV, it fell short of all 14 measured coefficients, typically by a third."}, "notes": ["BoltzTraP2 interpolated the bands from 146 k-points that symmetry leaves distinct, and misses further points near the edges by about 1 meV.", "Each mass is that of one parabolic band with as many electrons and the same conductivity or Seebeck coefficient.", "The values without an axis are for grains of all orientations side by side.", "While one sign of carrier conducts, the coefficient depends on how the relaxation time changes with energy, and not on its length. The second set of values has scattering in proportion to the density of states, which in doped crystals missed measurements by more, nearly always falling short, and sometimes had the wrong sign.", "The highest power factor is sought among the dopings of 10¹⁷ to 10²¹ per cm³ that give the coefficient the carriers' own sign, and leave the Fermi level within 0.5 eV of the gap.", "Doping only moves the Fermi level in the static crystal's bands, which is crude at 10²¹ per cm³. Phonon drag and polarons are left out, and whether the crystal can be so doped or so heated isn't calculated.", "The remaining notes are on the crystal's structure and ground state.", "A real form can lie above another if it is made at high pressure or temperature. DFT can also misrank two forms, as r²SCAN puts rutile above anatase, and hcp Co above bcc.", "The gap in r²SCAN+rVV10 is typically 20 to 30% too narrow, by our tests."], "caution": "The crystal's structure or ground state is in some doubt; see the notes after the results.", "values": {"net_doping_per_cm3": [1e+18, 1e+19, 1e+20, 1e+21], "seebeck_coefficient_microvolt_per_K": {"300 K": [-495, -299, -125, -32], "600 K": [-587, -389, -201, -63], "900 K": [-642, -444, -251, -92]}, "seebeck_coefficient_with_scattering_by_density_of_states_microvolt_per_K": {"300 K": [-443, -250, -87, -2], "600 K": [-532, -335, -149, -15], "900 K": [-582, -384, -192, -35]}, "seebeck_coefficient_by_axis_microvolt_per_K": {"a": {"300 K": [-493, -298, -123, -31], "600 K": [-584, -386, -198, -61], "900 K": [-637, -440, -246, -86]}, "b": {"300 K": [-498, -303, -129, -42], "600 K": [-596, -399, -211, -81], "900 K": [-658, -460, -268, -114]}, "c": {"300 K": [-493, -297, -122, -17], "600 K": [-579, -381, -191, -35], "900 K": [-624, -426, -231, -54]}}, "conductivity_over_relaxation_time_1e18_per_ohm_m_s": {"300 K": [0.043, 0.43, 4.1, 32], "600 K": [0.04, 0.4, 3.9, 30], "900 K": [0.036, 0.36, 3.5, 28]}, "conductivity_over_relaxation_time_by_axis_1e18_per_ohm_m_s": {"a": {"300 K": [0.04, 0.4, 3.8, 28], "600 K": [0.037, 0.37, 3.6, 26], "900 K": [0.033, 0.33, 3.2, 24]}, "b": {"300 K": [0.046, 0.46, 4.5, 42], "600 K": [0.045, 0.45, 4.4, 41], "900 K": [0.043, 0.43, 4.3, 40]}, "c": {"300 K": [0.042, 0.42, 4.0, 25], "600 K": [0.038, 0.38, 3.6, 22], "900 K": [0.033, 0.33, 3.1, 20]}}, "fermi_level_above_the_conduction_band_bottom_eV": {"300 K": [-0.08, -0.02, 0.07, 0.31], "600 K": [-0.23, -0.1, 0.04, 0.29], "900 K": [-0.39, -0.21, -0.02, 0.27]}, "conductivity_mass_in_electron_masses": {"300 K": [0.66, 0.66, 0.68, 0.89], "600 K": [0.71, 0.71, 0.73, 0.94], "900 K": [0.77, 0.78, 0.8, 1.0]}, "seebeck_mass_in_electron_masses": {"300 K": [1.0, 1.0, 1.0, 1.1], "600 K": [1.0, 1.0, 1.0, 1.1], "900 K": [1.1, 1.1, 1.1, 1.1]}, "highest_power_factor_over_relaxation_time_1e10_W_per_m_K2_s": {"300 K": 6.5, "600 K": 17, "900 K": 28}, "doping_at_that_power_factor_per_cm3": {"300 K": 9e+19, "600 K": 2e+20, "900 K": 4e+20}, "seebeck_coefficient_at_that_power_factor_microvolt_per_K": {"300 K": -132, "600 K": -143, "900 K": -152}, "gap_of_these_bands_eV": 2.7}, "structure": {"cell": {"a": 5.091, "b": 7.387, "c": 8.821}, "sites": [["Cs", "4i", 0, 0, 0.2615], ["S", "4g", 0, 0.3571, 0]], "relaxed_in": "r²SCAN+rVV10", "starting_structure": "a measured one from the Crystallography Open Database"}, "ground_state": {"method": "r²SCAN+rVV10", "program": "dft", "energy_above_hull_meV_per_atom": 12, "magnetic_order": "none"}, "notes_on_the_results": {"notes": ["The bands are r²SCAN's, corrected by a fit to HSE06's own levels at 60 k-points. Near the edges the fit misses a point that is left out of it by about 3 meV, on average.", "The bands have a gap of 2.70 eV, against a gap of 2.02 eV in r²SCAN with spin–orbit coupling.", "Within 0.3 eV of their bottom, the conduction bands have minima at a point near k = (0, 0.42, 0.01) (2 valleys). Here k is in the reciprocal axes of the conventional cell. Valleys with a barrier of under 15 meV between them count as one.", "The remaining notes are on the crystal's structure and ground state.", "Its volume ends 6% smaller and its cell's c ends 8% shorter than in the measured structure from which it began, which is beyond the usual error.", "The crystal lies 12 meV per atom above another structure of this formula, one built by analogy with a form of CsTe, in space group Pbam."]}, "run_times": {"this_property": ["r²SCAN single point, 2 runs (4 atoms): 7 s (72 k-points) and 7 s (288 k-points) on 4 vCPUs (AMD EPYC).", "r²SCAN single point with band energies, 3 runs (4 atoms, 72 k-points): from 5 s (bands at 7 k-points) to 9 s (bands at 77 k-points) on 4 vCPUs (AMD EPYC), summing to 22 s.", "r²SCAN+SOC single point with band energies, 2 runs (4 atoms, 72 k-points): 8 s (bands at 115 k-points) and 12 s (bands at 54 k-points) on 16 vCPUs.", "r²SCAN+SOC single point with band energies, 2 runs (4 atoms, 72 k-points): 17 s (bands at 12 k-points) and 19 s (bands at 23 k-points) on 4 vCPUs (Intel Xeon).", "Gaussian-process model of a hybrid's correction to the bands, 3 runs: 1 s each on 4 vCPUs (AMD EPYC), summing to 3 s.", "HSE06+SOC single point with band energies, 2 runs (4 atoms, 45 k-points, light settings): 30 s (bands at 28 k-points) and 44 s (bands at 20 k-points) on 16 vCPUs.", "BoltzTraP2, band interpolation and Boltzmann transport (4 atoms, 4 bands, 146 irreducible k-points): 4 s on 4 vCPUs (AMD EPYC).", "BoltzTraP2, band interpolation and search for valleys (4 atoms, 4 bands, 146 irreducible k-points): 2 s on 4 vCPUs (AMD EPYC).", "Together these used 30 vCPU-minutes."]}}